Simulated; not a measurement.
{"formula": "MgRuIr6", "space_group": "P4/mmm", "property": "optical response and colour of a metal", "method": {"name": "r²SCAN", "program": "dft", "known_error": "In our tests on 21 metals, its reflectance near 633 nm missed the measured one by 4 percentage points in the median, but by 19 to 28 in copper, TiN and AuAl₂, and in an earlier test by 38 in VN."}, "notes": ["The spectrum is that of independent particles, without local fields or spin–orbit coupling. The free electrons' damping isn't calculated, but taken as 0.1 eV. The transitions between bands are smeared by 0.1 eV, and their lifetimes, which would smooth peaks and dips, are left out.", "A reflectance is a flat surface's at normal incidence, and the colour is that of its mirror reflection in daylight. They and ε are means over polarisations. The film is free-standing and has that mean ε, and the sunlight is AM1.5G. The sphere is far smaller than the wavelength, and a value for a range is a mean over photon energy.", "The lowest plasmon is taken as the first energy at which ε₁ rises through zero with an ε₂ under 2, or under 5 if that zero is sharp."], "values": {"unscreened_plasma_energy_of_free_electrons_eV": 5.74, "least_unscreened_plasma_energy_over_polarisations_eV": 4.47, "polarisation_of_plasmon_and_onset": "across c", "lowest_plasmon_eV": null, "interband_onset_eV": null, "reflectance_percent": {"450 nm": 74, "550 nm": 75, "633 nm": 74, "650 nm": 74}, "permittivity_at_633_nm": {"ε1": -21, "ε2": 47}, "interband_ε2": {"0.5 eV": 113, "0.75 eV": 73, "1 eV": 85, "1.25 eV": 79, "1.5 eV": 71, "2 eV": 45, "3 eV": 17, "5 eV": 6.9}, "plasmonic_quality_−ε1/ε2_at_633_nm": 0.45, "colour_CIELAB": {"L*": 89, "a*": 0, "b*": 1, "C*": 1}, "sunlight_absorbed_by_an_opaque_piece_percent": 25, "daylight_through_a_10_nm_film_percent": 8, "width_of_hyperbolic_range_eV": 0.0, "absorption_of_a_small_sphere_in_water_um2_per_um3": {"400 to 700 nm": 7.5, "700 to 1350 nm": 1.9}, "mean_interband_ε2_from_800_to_2500_nm": 81}, "structure": {"cell": {"a": 3.838, "c": 7.729}, "sites": [["Mg", "1a", 0, 0, 0], ["Ru", "1b", 0, 0, 0.5], ["Ir", "1c", 0.5, 0.5, 0], ["Ir", "1d", 0.5, 0.5, 0.5], ["Ir", "4i", 0, 0.5, 0.2575]], "relaxed_in": "r²SCAN", "starting_structure": "a calculated one from the Alexandria database"}, "ground_state": {"method": "r²SCAN", "program": "dft", "energy_above_hull_meV_per_atom": 27, "magnetic_order": "none"}, "notes_on_the_results": {"notes": ["The free electrons' plasma energy is 5.74 eV (6.3 across c and 4.5 along c). The plasmon is given for light polarised across c, where the crystal conducts best. That polarisation's ε₁ first rises through zero at 7.79 eV, but with an ε₂ of 4.2 that is too damped to count as a plasmon. With such a loss a zero counts only if its width is under a fifth of its energy, and this one's width is more than that energy. That polarisation has no plasmon up to 24 eV.", "For light polarised across c, the ε₂ of the transitions between bands is already over 1 at 0.3 eV, the lowest energy that is looked at, so no onset is given.", "The absorption of a small sphere of it in water has no strong, clear peak between 0.5 and 5 eV, but rises to 58 μm² per μm³ by 5 eV. The sphere's plasmon needs ε₁ near −3.5 and a small ε₂.", "From 0.74 eV to 1.40 eV, ε₁ is negative for one polarisation and positive for another, and that is the widest of several such stretches. But to count as hyperbolic it has to be larger in size than ε₂ in both, and no such range is 0.05 eV wide. Within that stretch it comes nearest at 0.81 eV, where ε is −26 + 86i across c and 19 + 58i along c."]}, "run_times": {"this_property": ["r²SCAN single point with independent-particle optics (8 atoms, 512 k-points, 138 bands, k·p interpolation between the k-points): 2.3 min on 4 vCPUs (AMD EPYC)."]}}